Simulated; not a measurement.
{"formula": "Na2[B(OH)4]Cl", "space_group": "P4/nmm", "property": "large polarons", "method": {"name": "r²SCAN, by Fröhlich's model and Feynman's solution of it, from the band masses, the Born charges and the vibrations at Γ", "program": "dft", "known_error": "In our tests on six simple semiconductors and halides, the electrons' coupling lay within 20% of the value that follows from measurements in five (listed by Devreese, arXiv:cond-mat/0004497) and was half of it in CuCl (whose measured phonon we took from memory), and holes, edges of d or f bands and compounds of Pb, Bi or Po weren't tested."}, "notes": ["Masses are in electron masses, at the polar phonons' energy from each band edge, and α is the Fröhlich coupling. The model leaves out short-range forces, which can trap a carrier whatever its α.", "The remaining notes are on the crystal's structure and ground state.", "The gap in r²SCAN is typically 20 to 30% too narrow, by our tests."], "caution": "Some of these results are doubtful; see the notes after them.", "structure": {"origin_choice": 2, "cell": {"a": 7.222, "c": 4.799}, "sites": [["Na", "4d", 0, 0, 0], ["H", "8i", 0.25, 0.0195, 0.4348], ["B", "2b", 0.75, 0.25, 0.5], ["O", "8i", 0.25, 0.5871, 0.3125], ["Cl", "2c", 0.25, 0.25, 0.7627]], "relaxed_in": "r²SCAN", "starting_structure": "a measured one from the Crystallography Open Database"}, "values": {"electron_frohlich_coupling": 2.68, "electron_polaron_binding_meV": 148, "electron_polaron_mass_m_e": 0.85, "hole_frohlich_coupling": 9.07, "hole_polaron_binding_meV": null, "hole_polaron_mass_m_e": null, "mean_longitudinal_polar_phonon_meV": 53}, "ground_state": {"method": "r²SCAN", "program": "dft", "energy_above_hull_meV_per_atom": 0, "magnetic_order": "none"}, "notes_on_the_results": {"notes": ["ε∞ is 2.32 and ε₀ is 4.80, and 1/ε∞ − 1/ε₀, as a mean over directions, is 0.223. The longitudinal polar modes that screen most lie between 25 and 124 meV. One mean stands for them only roughly.", "Electrons, at Γ: the conductivity mass is 0.50, and α uses ⟨√m⟩² = 0.50. Summed over the polar modes, α is 2.68, and with a mean phonon of 53 meV the length √(ħ/2mω) is 12.0 Å. The polaron is bound by 148 meV, and its mass is 0.85.", "Holes, at Γ: the conductivity mass is 4.9, and α uses ⟨√m⟩² = 5.6. Summed over the polar modes, α is 9.07, and with a mean phonon of 52 meV the length √(ħ/2mω) is 3.6 Å. The polaron is bound by 606 meV, and its mass is 620. With the band's anisotropy, the coupling is taken to add to the polaron's mass as α = 10.27 would in a round band. By direction and band, the masses run from about 3.6 to 20 or more, so one mass stands for them only roughly. The polaron's binding and mass count as no value, since so strongly coupled a carrier may well trap itself and hop, which a large polaron's model doesn't describe."]}, "run_times": {"this_property": ["r²SCAN DFPT Γ-point phonons, permittivity and Born charges with their ground state (24 atoms, 48 k-points, further k-points of its own for the field's response): 30 s on 16 vCPUs (Intel Xeon).", "r²SCAN single point with band energies (24 atoms, 48 k-points, bands at 49 k-points): 8 s on 16 vCPUs (Intel Xeon).", "Together these used 10 vCPU-minutes."]}}